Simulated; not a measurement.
{"formula": "LaAl", "space_group": "Cmcm", "property": "relaxed structure and ground state", "method": {"name": "r²SCAN+rVV10", "program": "dft", "in_general": "The crystal is relaxed with density functional theory in a plane-wave PAW code, using r²SCAN+rVV10, with spin. That is r²SCAN, a meta-GGA functional, with the nonlocal rVV10 term for dispersion forces. DFT starts from a learned potential's guess (PET-MAD or PET-OMat) where that lies near the starting structure, and from the starting structure too where the guess goes far. A few collinear magnetic orders are tried wherever a moment survives, and the relaxation keeps the starting symmetry unless such an order lowers it. All this is at 0 K, for perfectly ordered crystals, without zero-point energy, spin–orbit coupling or a Hubbard U."}, "structure": {"cell": {"a": 9.44, "b": 7.767, "c": 5.727}, "sites": [["La", "8g", 0.1771, 0.337, 0.25], ["Al", "4a", 0, 0, 0], ["Al", "4c", 0, 0.6981, 0.25]], "relaxed_in": "r²SCAN+rVV10", "starting_structure": "a calculated one from the Materials Project", "before_relaxation": {"space_group": "Cmcm", "cell": {"a": 9.471, "b": 7.795, "c": 5.742}, "sites": [["La", "8g", 0.1774, 0.3357, 0.25], ["Al", "4a", 0, 0, 0], ["Al", "4c", 0, 0.6983, 0.25]]}}, "values": {"volume_Å3_per_atom": 26.25, "density_g_per_cm3": 5.25, "formation_energy_eV_per_atom": -0.468, "cohesive_energy_eV_per_atom": 4.45, "band_gap_eV": 0.0, "magnetic_order": "none"}, "notes_on_the_results": {"notes": ["Relaxed LaAl: space group Cmcm, 8 atoms in the primitive cell, 26.25 Å³ per atom, 5.25 g/cm³", "Neighbours: La has 8 Al at 3.23 to 3.60 Å and 5 La (1 at 3.34, 2 at 3.45 and 2 at 3.82 Å). Al1 has 4 Al (2 at 2.75 and 2 at 2.86 Å) and 8 La (4 at 3.42 and 4 at 3.60 Å) [icosahedron]. Al2 has 2 Al at 2.75 Å (63° apart) and 8 La (2 at 3.23, 2 at 3.27 and 4 at 3.33 Å).", "Formation energy: −0.468 eV per atom, from double hcp La (space group P6_3/mmc) and fcc Al (space group Fm-3m).", "Cohesive energy: 4.45 eV per atom, from free atoms. The elements' own are La 4.23, Al 3.74. The calculated values leave out spin–orbit coupling, which lowers the cohesive energy of this crystal by 0.03 eV per atom, to 4.42. That estimate has only the changes in the elements' own cohesive energies.", "Magnetism: no moments. No lower state came from starting with parallel spins.", "Band gap (r²SCAN+rVV10): none, so it is a metal. The density of states at the Fermi level, averaged over about 0.1 eV, is 0.35 per eV per atom."]}, "run_times": {"this_calculation": ["r²SCAN+rVV10 single point, 5 runs (8 atoms): from 12 s (48 k-points, spin-polarised) to 25 s (420 k-points) on 4 vCPUs (Intel Xeon), summing to 87 s.", "r²SCAN+rVV10 relaxation (8 atoms, 180 k-points, 5 steps): 9 s on 16 vCPUs (AMD EPYC).", "r²SCAN+rVV10 single point with band energies (8 atoms, 200 k-points, bands at 197 k-points): 8 s on 16 vCPUs (AMD EPYC).", "Together these used 10 vCPU-minutes."]}}